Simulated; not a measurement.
{"formula": "Fr2SnCl6", "space_group": "Fm-3m", "property": "relaxed structure and formation energy", "method": {"name": "r²SCAN+rVV10", "program": "dft", "known_error": "On compounds with a large volume per atom in our tests, it missed measured formation enthalpies by 0.06 eV per atom and volumes by 1.7% on average."}, "notes": ["A learned potential took the relaxation's first steps, and DFT finished it. No distortion of lower symmetry was looked for, except any that an order of spins or orbitals brings, so the crystal may be unstable against one.", "The values with spin–orbit coupling rest on a further run, with no atom moved. All the others leave it out.", "The hull is built from a list of measured and predicted phases of these elements, in the same method. Most of those were relaxed by a learned potential and then loosely by DFT, which in a few left the potential's cell as it was.", "Nearly all the compounds of Fr from which the hull is built are copies of like elements' compounds, so a missing competing phase is likelier than usual.", "Francium has no stable isotope, so this crystal is radioactive.", "The gap of a halide in r²SCAN+rVV10 is typically 25 to 35% too narrow, by our tests."], "values": {"formation_energy_eV_per_atom": -1.851, "energy_above_hull_meV_per_atom": 0, "band_gap_eV": 3.13, "gap_is_direct": true, "least_direct_gap_eV": 3.13, "density_g_per_cm3": 4.54, "volume_Å3_per_atom": 31.57, "magnetic_order": "none", "formation_energy_with_spin_orbit_eV_per_atom": -1.848, "band_gap_with_spin_orbit_eV": 3.12, "least_direct_gap_with_spin_orbit_eV": 3.12, "dimensions_of_bonding": 3, "is_polar": false, "nearest_neighbours_Å": {"Sn–Cl": 2.45, "Fr–Cl": 3.69}, "neighbours": {"Fr": "12 Cl at 3.69 Å [FrCl₁₂ cuboctahedron]", "Sn": "6 Cl at 2.45 Å [SnCl₆ octahedron]", "Cl": "1 Sn at 2.45 Å and 4 Fr at 3.69 Å"}, "lowest_mixture_of_other_formulas": [{"formula": "Fr3SnCl7", "space_group": "P4/mbm", "share_of_atoms": 0.815, "formation_energy_eV_per_atom": -1.891, "structure_is_by_analogy": true}, {"formula": "SnCl4", "space_group": "P2_1/c", "share_of_atoms": 0.185, "formation_energy_eV_per_atom": -1.183, "structure_is_from": "the Materials Project"}], "energy_above_that_mixture_meV_per_atom": -91}, "structure": {"cell": {"a": 10.436}, "sites": [["Fr", "8c", 0.25, 0.25, 0.25], ["Sn", "4a", 0, 0, 0], ["Cl", "24e", 0.2352, 0, 0]], "relaxed_in": "r²SCAN+rVV10", "before_relaxation": {"source": "a guess, made by putting other elements into another crystal's structure, with its cell estimated from like compounds, by learned potentials and a fit to DFT's volumes", "space_group": "Fm-3m", "cell": {"a": 10.617}, "sites": [["Fr", "8c", 0.25, 0.25, 0.25], ["Sn", "4a", 0, 0, 0], ["Cl", "24e", 0.2341, 0, 0]]}}, "notes_on_the_results": {"notes": ["The formation energy is relative to bcc Fr (a calculated form, as the solid has never been made), grey Sn and Cl₂ molecules.", "No other structure of this formula was found to lie lower.", "The relaxed crystal is itself among the listed phases, one built by analogy with a form of Cs₂SnCl₆.", "No moments survive from a start with parallel spins.", "The band gap is direct, at Γ."]}, "run_times": {"relaxation_and_ground_state": ["The learned potential PET-MAD, first guess at the structure, which DFT may not use (9 atoms): 11 s on 4 vCPUs (Intel Xeon).", "r²SCAN+rVV10 single point, 3 runs (9 atoms): from 16 s (3×3×3 k-mesh) to 40 s (3×3×3 k-mesh, spin-polarised) on 4 vCPUs (Intel Xeon), summing to 83 s.", "r²SCAN+rVV10 relaxation (9 atoms, 3×3×3 k-mesh, 5 steps): 59 s on 4 vCPUs (Intel Xeon).", "r²SCAN+rVV10 single point with band energies, 2 runs (9 atoms, 3×3×3 k-mesh): 10 s (bands at 2 k-points) and 24 s (bands at 20 k-points) on 4 vCPUs.", "r²SCAN+rVV10+SOC single point with band energies (9 atoms, 3×3×3 k-mesh, bands at 7 k-points): 15 s on 16 vCPUs (AMD EPYC).", "Together these used 16 vCPU-minutes."]}}